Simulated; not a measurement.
{"formula": "CaFeF5", "space_group": "C2/c", "property": "orbital make-up of the electronic states", "method": {"name": "r²SCAN+U (U = 2.5 eV on Fe), with Löwdin's projections of the states", "program": "our DFT code", "known_error": "In our tests on eleven compounds of Cr to Ni, VASP's U, which acts on other orbitals than our DFT code's, gave the d states 1 to 9 points more of the valence edge, in one made the lowest empty state another band's, and moved the d states' centre up by up to 0.4 eV and the anion's p down by up to 0.6 in the five where those were compared, while another choice of orbitals often changes a share by 10 to 60% of itself."}, "notes": ["Our DFT code projects the states on free atoms' orbitals, made orthogonal by Löwdin's method, and our own script averages over energy, so counts and shares are approximate.", "A shell's centre is the mean energy of the middle 80% of its filled states, over all its element's atoms, and its marks are the means around their 10% and 90% points. Its count includes its share of the bonds, so a formally empty shell has one too.", "What a shell has below the lowest energy that is counted, as in the 2s bands of N, O and F, is left out, so its count can be short.", "Energies are from the valence-band top, and states are counted down to −12 eV. A shell may have gaps between its marks, so its centre is a mean and needn't be a level. Weight in a distant band can pull a mark far out, and the centre too.", "The U lowers the filled states of the shell that it acts on and raises the empty ones, so these figures depend on its size.", "The shares of the highest filled and the lowest empty state are means over any states that are degenerate with them. Those within 0.3 eV can differ, since a flatter band nearby can outweigh that state.", "The rest of the states lies in shells that aren't named, such as most elements' outer s, or in no orbital, as between the atoms. Most metals' empty p shells aren't projected on, so their neighbours' counts and shares take in part of that weight.", "The empty d shell of Ca is projected on for the shares, and not for the counts.", "The d shell of Ca is wide enough to take in part of the neighbours' states, so its weight in the filled states can be too high.", "The remaining notes are on the crystal's structure and ground state.", "In our tests on five chlorides and bromides, the gap in r²SCAN with a U was up to 1.5 eV too narrow. We have tested no fluoride, whose gap may be several eV too narrow.", "r²SCAN+U can choose the wrong magnetic order, or give one to a crystal that really has none."], "caution": "The crystal's structure or ground state is in some doubt; see the notes after the results.", "structure": {"cell": {"a": 9.028, "b": 6.488, "c": 7.647, "beta": 115.16}, "sites": [["Ca", "4e", 0, 0.4553, 0.25], ["Fe", "4a", 0, 0, 0], ["F", "4e", 0, 0.0783, 0.25], ["F", "8f", 0.0125, 0.2965, 0.9706], ["F", "8f", 0.2303, 0.022, 0.6191]], "relaxed_in": "r²SCAN+U (U = 2.5 eV on Fe)", "starting_structure": "a calculated one from the Open Quantum Materials Database"}, "values": {"filled_shells": {"Fe 3d": {"electrons_per_atom": 5.5, "centre_eV": -5.16, "lower_mark_eV": -6.5, "upper_mark_eV": -1.3}, "F 2p": {"electrons_per_atom": 5.7, "centre_eV": -2.2, "lower_mark_eV": -4.3, "upper_mark_eV": -1.0}}, "shares_within_0.3_eV_of_the_valence_band_top_percent": {"F 2p": 69, "Fe 3d": 27, "Ca 3d": 1, "the rest": 3}, "shares_within_0.3_eV_of_the_conduction_band_bottom_percent": {"Fe 3d": 92, "F 2p": 7}, "shares_of_the_highest_filled_state_percent": {"F 2p": 71, "Fe 3d": 26, "the rest": 2}, "shares_of_the_lowest_empty_state_percent": {"Fe 3d": 94, "F 2p": 5, "the rest": 1}}, "ground_state": {"method": "r²SCAN+U", "program": "our DFT code", "energy_above_hull_meV_per_atom": 17, "magnetic_order": "antiferromagnetic"}, "notes_on_the_results": {"notes": ["The remaining notes are on the crystal's structure and ground state.", "The crystal's relaxation moved far from the starting structure."]}, "run_times": {"this_property": ["Our DFT code, r²SCAN+U single point with density of states, 2 runs (28 atoms, 60 k-points, 528-point k-mesh for the density of states, spin-polarised): 3.2 to 3.3 min each on 16 vCPUs (AMD EPYC).", "Of these, the runs added for the analysis of the shells (methods run: r²SCAN+U) used 53 vCPU-minutes.", "Of these, the runs added for the analysis of the band edges (methods run: r²SCAN+U) used 51 vCPU-minutes.", "A calculation may also rest on runs that weren't added for it."]}}